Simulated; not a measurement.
{"formula": "Ba2AlZrS5", "space_group": "Cmc2_1", "property": "lattice thermal conductivity", "of": {"temperature_K": 300}, "method": {"name": "harmonic phonons by finite displacements in r²SCAN+rVV10", "program": "Our DFT code for the forces and phonopy 4.13 for the interpolation, with our own scripts for the force constants and sums", "known_error": "In our tests of r²SCAN, 11 of 136 crystals with a measured structure had an imaginary mode, and in 7 crystals whose lowest mode was at 20i to 73i cm⁻¹, VASP's lay within 9 cm⁻¹ of it."}, "notes": ["The electrons are smeared by 0.15 eV, which weakens any anomaly that comes from the Fermi surface.", "The k-points can move a metal's low modes far: in our tests a denser mesh raised one by half in one metal, and made a large imaginary one real in another.", "The spectrum is that of this magnetic state, and weak moments that the real metal lacks could hide an instability.", "Wavevectors q are in the reciprocal axes of the conventional cell."], "caution": "Some of these results are doubtful; see the notes after them.", "values": {"conductivity_W_per_m_K": null}, "structure": {"cell": {"a": 3.906, "b": 17.693, "c": 12.892}, "sites": [["Ba", "4a", 0, 0.1209, 0], ["Ba", "4a", 0, 0.1353, 0.3692], ["Al", "4a", 0, 0.4411, 0.2559], ["Zr", "4a", 0, 0.2063, 0.6621], ["S", "4a", 0, 0.0475, 0.659], ["S", "4a", 0, 0.2965, 0.0304], ["S", "4a", 0, 0.3158, 0.3051], ["S", "4a", 0, 0.3457, 0.6813], ["S", "4a", 0, 0.5007, 0.4048]], "relaxed_in": "r²SCAN+rVV10", "starting_structure": "a calculated one from the Alexandria database"}, "ground_state": {"method": "r²SCAN+rVV10", "program": "our DFT code", "energy_above_hull_meV_per_atom": 73, "magnetic_order": "ferromagnetic", "kind_of_order_is_decided_in_this_method": false}, "notes_on_the_results": {"notes": ["No conductivity was calculated, since the Boltzmann equation needs every phonon to be real.", "The imaginary modes weren't calculated again with more k-points, although too few can make one where the bands are steep.", "There are imaginary modes at 2 of the 6 wavevectors that were calculated. The lowest calculated mode is 105i cm⁻¹ at q = (1/2, 1/2, 1/2). It has 77% of its kinetic energy on Zr and 19% on S. Zr moves furthest. So in r²SCAN the crystal would distort at 0 K, but that functional can invent such a mode in a magnetic metal. In our test it gave a stable ferromagnet (hcp Co) a mode of about 250i cm⁻¹ in two codes, where PBEsol has a real one at 266 cm⁻¹.", "The remaining notes are on the crystal's structure and ground state.", "The magnetic order is undecided, since the lowest states are too close to rank with confidence. DFT often gives a metal weak moments that the real one lacks, so this one's may not be real."]}, "run_times": {"this_property": ["Our DFT code, r²SCAN+rVV10 single point, 145 runs (spin-polarised): from 26 s (18 atoms, 128 k-points) to 4.0 min (36 atoms, 64 k-points) on 16 vCPUs, summing to 3.9 h.", "phonopy, phonon spectrum and thermal properties from given force constants (18 atoms): 2 s on 4 vCPUs (AMD EPYC).", "phonopy, phonon density of states from given force constants (18 atoms): 2 s on 4 vCPUs (AMD EPYC).", "Together these used 62 vCPU-hours."]}}